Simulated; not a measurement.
{"formula": "BaNd2PdO5", "space_group": "P4/mbm", "property": "effective masses", "method": {"name": "r²SCAN without spin–orbit coupling or phonons, as the bare bands' conductivity masses, averaged over each edge's carriers at 300 K", "program": "Our DFT code and BoltzTraP2 26.3.1"}, "notes": ["A carrier's mass is the harmonic mean over directions.", "The distance to the next band is the least at one k-point, among the states within 0.1 eV of the edge.", "Real 4f levels, which are left out, can lie within the gap, and then take the place of a band edge.", "Coordinates of k are in the reciprocal axes of the conventional cell.", "The remaining notes are on the crystal's structure and ground state.", "Nd is calculated as trivalent, with its 4f electrons held in the core, so their moment and levels are left out. Its PAW file is pslibrary's, regenerated with an added f projector that was set by agreement with VASP.", "The gap in r²SCAN is usually too narrow, but the 4f levels that are left out, above all Pr's and Tb's, can really lie inside a wide gap, and make the real one narrower still."], "caution": "Some of these results are doubtful; see the notes after them.", "values": {"electron_mass_mₑ": 3.3, "electron_masses_by_direction_mₑ": {"in the ab plane": 3.3, "along c": 3.3}, "electron_density_of_states_mass_mₑ": 9.0, "effective_density_of_conduction_states_at_300_K_per_cm3": 6.7e+20, "conduction_bottom_at": "near k = (0.29, 0.25, 0.5)", "distance_to_the_next_conduction_band_eV": 0.0, "hole_mass_mₑ": 3.9, "hole_masses_by_direction_mₑ": {"in the ab plane": 4.7, "along c": 2.9}, "hole_density_of_states_mass_mₑ": 10, "effective_density_of_valence_states_at_300_K_per_cm3": 8.3e+20, "valence_top_at": "Z", "distance_to_the_next_valence_band_eV": 0.0}, "structure": {"cell": {"a": 6.763, "c": 5.92}, "sites": [["Ba", "2a", 0, 0, 0], ["Nd", "4h", 0.1725, 0.6725, 0.5], ["Pd", "2d", 0, 0.5, 0], ["O", "2b", 0, 0, 0.5], ["O", "8k", 0.3594, 0.8594, 0.25]], "relaxed_in": "r²SCAN", "starting_structure": "a measured one from the Crystallography Open Database"}, "ground_state": {"method": "r²SCAN", "program": "our DFT code", "energy_above_hull_meV_per_atom": 0, "magnetic_order_without_4f_moments": "none"}, "notes_on_the_results": {"notes": ["Two bands meet at the valence top."], "on_the_method": {"known_error": "We have no test on bands as narrow as its electrons' and holes', whose masses depend strongly on the functional, and whose real carriers often hop as small polarons."}}, "run_times": {"this_property": ["Our DFT code, r²SCAN single point with band energies, 2 runs (18 atoms, 36 k-points): 13 s (bands at 2 k-points) and 20 s (bands at 30 k-points) on 4 vCPUs (AMD EPYC).", "Our DFT code, r²SCAN single point with band energies, 5 runs (18 atoms, 36 k-points): from 12 s (bands at 91 k-points) to 29 s (bands at 251 k-points) on 16 vCPUs, summing to 96 s.", "BoltzTraP2, band interpolation and Boltzmann transport (18 atoms, 8 bands, 498 irreducible k-points): 10 s on 4 vCPUs (AMD EPYC).", "Together these used 28 vCPU-minutes."]}}